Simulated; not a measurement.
{"formula": "BaLa2Ni4Ga2", "space_group": "C2/m", "property": "Bader charges", "method": {"name": "r²SCAN, with Bader's analysis of the density", "program": "our DFT code", "known_error": "In our tests on over 100 crystals, our DFT code's and VASP's mean charges of an element differed by 0.01 e in the median, and by about 0.3 e at most, in perchlorates, where our DFT code's match a calculation with all the electrons."}, "notes": ["Sites are numbered by element in the order of the structure's list, and are given only where an element's atoms differ by 0.05 e or more.", "A Bader charge is not an oxidation state: in a salt it's usually smaller, and in an alloy it also counts how the atoms share the space.", "Our own script averages the atoms' charges, and gives any maximum of the density on a bond between two like atoms of a non-metal or metalloid to those atoms.", "Electrons between the atoms, as in an electride, count as an atom's unless the density has a maximum there."], "values": {"mean_charges_e": {"Ba": 1.09, "La": 1.22, "Ni": -0.7, "Ga": -0.37}, "charges_of_unlike_sites_e": {"Ni1": -0.84, "Ni2": -0.56}, "mean_basin_volumes_Å3": {"Ba": 26.3, "La": 23.9, "Ni": 17.6, "Ga": 19.8}}, "structure": {"cell": {"a": 10.978, "b": 4.209, "c": 8.098, "beta": 100}, "sites": [["Ba", "2a", 0, 0, 0], ["La", "4i", 0.3813, 0, 0.6135], ["Ni", "4i", 0.0949, 0, 0.6321], ["Ni", "4i", 0.2526, 0, 0.908], ["Ga", "4i", 0.317, 0, 0.2155]], "relaxed_in": "r²SCAN", "starting_structure": "a calculated one from the Open Quantum Materials Database"}, "ground_state": {"method": "r²SCAN", "program": "our DFT code", "energy_above_hull_meV_per_atom": 68, "magnetic_order": "none"}, "run_times": {"this_property": ["Our DFT code, r²SCAN single point with Bader charges (9 atoms, 480 k-points): 24 s on 16 vCPUs (AMD EPYC)."]}}